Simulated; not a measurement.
{"formula": "KLi3O2", "space_group": "P2_1/c", "property": "refractive index and optical absorption", "method": {"name": "r²SCAN by independent particles, moved to HSE06's gap, without excitons, local fields, phonons or spin–orbit coupling", "program": "dft", "known_error": "In our tests on 54 crystals with direct gaps over 1.2 eV, it missed the refractive index measured below the gap by 3% on average, while Abbe numbers were about a quarter too high, and absorption near the edge was often only half the measured."}, "notes": ["The onsets rest on HSE06's gap, which is too narrow in such oxides, and leave out excitons, which lower a real edge and so take back some of that error: little of it in MgO, and more than all of it in cubic Li₂O.", "The remaining notes are on the crystal's structure and ground state.", "The gap in r²SCAN is typically 20 to 30% too narrow, by our tests."], "values": {"refractive_index_at_long_wavelengths": 1.65, "electronic_permittivity": 2.71, "refractive_index_at_589_nm": 1.67, "refractive_index_at_589_nm_by_polarisation": {"along c": 1.64, "along b": 1.65, "along a": 1.72}, "birefringence_at_long_wavelengths": 0.071, "birefringence_at_589_nm": 0.08, "abbe_number": 36, "onset_of_direct_absorption_at_1_per_μm_eV": 4.84, "onset_above_band_gap_eV": 0.06, "onset_of_direct_absorption_at_10_per_μm_eV": 5.52, "direct_absorption_at_589_nm_per_μm": 0, "efficiency_of_an_ideal_solar_cell_0.5_μm_thick_by_direct_absorption_percent": 0.0}, "structure": {"cell": {"a": 6.954, "b": 6.803, "c": 5.797, "beta": 89.73}, "sites": [["K", "4e", 0.0758, 0.1176, 0.2506], ["Li", "4e", 0.3022, 0.6271, 0.2506], ["Li", "4e", 0.4004, 0.5913, 0.6158], ["Li", "4e", 0.4018, 0.1532, 0.5599], ["O", "4e", 0.3122, 0.6442, 0.9328], ["O", "4e", 0.318, 0.1121, 0.895]], "relaxed_in": "r²SCAN", "starting_structure": "a calculated one from the Open Quantum Materials Database"}, "ground_state": {"method": "r²SCAN", "program": "dft", "energy_above_hull_meV_per_atom": 44, "magnetic_order": "none"}, "notes_on_the_results": {"notes": ["Every transition is moved up by 0.86 eV, which makes the least direct gap 4.79 eV, as in HSE06. That is also its band gap.", "The transition across r²SCAN's least direct gap, at Γ, is weak: its Kane energy 2|p|²/m is 0.85 eV, as a mean over polarisations. The first transition at that point whose mean Kane energy is 1 eV or more lies 0.31 eV higher.", "Some polarisation reaches 1 per μm at 4.80 eV, and at 5.07 eV all of them do, a spread of 0.28 eV. The first polarisation lies along b and the last along a, 90° apart.", "Up to 12 eV, the mean ε₂, smoothed by 0.1 eV, has a peak of 3.7 at 8.2 eV."]}, "run_times": {"this_property": ["HSE06 single point with band energies (24 atoms, 24 k-points, bands at 4 k-points): 8 s on 16 vCPUs (AMD EPYC).", "r²SCAN single point with independent-particle optics (24 atoms, 60 k-points, 124 bands, k·p interpolation between the k-points): 51 s on 4 vCPUs (Intel Xeon).", "r²SCAN single point with independent-particle optics (24 atoms, 60 k-points, 1 k-point for the optics, 39 empty bands): 27 s on 4 vCPUs (Intel Xeon).", "Together these used 7.3 vCPU-minutes."]}}